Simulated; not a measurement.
{"material": "MoP", "space_group": "P-6m2 (187)", "method": "Plane-wave PAW DFT in our DFT code, on a perfect, fully ordered crystal, which may really be disordered, or stable only at another pressure or temperature. The main method, r²SCAN, relaxed it at 0 K within its space group, and searched its primitive cell for a lower electronic or magnetic state. Its Fermi surface is in r²SCAN, PBEsol, LAK (the meta-GGA of Lebeda, Aschebrock and Kümmel), HSE06 and r²SCAN with spin–orbit coupling, all from that structure and any moments, with no further search. Spin–orbit coupling is left out unless it's named. The interpolated bands were cut into sheets at a row of energies, for a thermal mean at 295 K, and Chambers's formula was summed over the electrons' semiclassical orbits on them, without magnetic breakdown. Except in any section on phonons, the scattering isn't calculated. Every state is assumed to have either the same mean free path λ or the same relaxation time, whose size then cancels from the weak-field Hall coefficient.", "definitions": "The Hall tensor R is that of E = (R B) × J, and is negative for electrons. Its mean is a third of its trace. The Hall density is 1/|eR|, from that mean, and counts the carriers only for a single round pocket. ρλ is the resistivity times an equal path, and its mean is that of the mean conductivity. The Hall mobility is the size of the mean R over the mean resistivity, so in an anisotropic metal it mixes directions. It's left out where the anisotropy is extreme, or puts it above the mobility for every choice of axes. The ballistic conductance is per area of the named plane. x lies along a, y in the plane of a and b, and z at right angles to both.", "tests": "Our tests, as shares of a Hall tensor's largest component (or of 0.5e-10 m³/C, if that is more), for assumed scattering: in the main method, finer meshes and sheets moved about 4,000 metals' tensors at 0 K by a median 0.3%, about one in 100 by over 10%, and the worst by 56%. Our own sum over the triangles stands in for the orbits where the usual sheets failed, where ρλ differs over tenfold between directions, or where the tensors at 0 and 295 K lie very far apart. In PBEsol, VASP with BoltzTraP2 repeated 131 cells of up to 8 atoms within a median 2.5% for equal paths and 5% for equal times, though a tenth were over about 20% off, and the worst 73%. The finer settings moved the mean transverse magnetoresistance at 100 T nm by a median 0.3% of itself and up to 20%, where it's over 0.001%. HSE06's k-mesh is twice as coarse as the others', and neither it nor the phonons' meshes were tested.", "lab_check": "Our Hall coefficients missed their lab check, which was fixed beforehand for equal paths. In 15 nonmagnetic compounds at room temperature, two of them silicides and none an aluminide, the main method's differed from the measured ones by a median 59%, with one sign wrong, and 5 of 14 elements' signs were wrong too. For equal times the compounds' differed by 57%, with no sign wrong. With the phonons' own scattering they differed by 39%, with no sign wrong, in the 14 that gave a value. Most of the measurements are of films or were read off figures, and three doubtful ones were left out. Other studies of three of our worst misses, which we looked for only afterwards, differ from those used by up to tenfold and lie nearer to ours, so these figures may overstate our errors up to twofold.", "series": ["The Mo–P system: Hall coefficients"], "doubts": ["Some of these results are doubtful; see the notes after them."], "with_the_phonons'_scattering": {"method": "The linearised Boltzmann equation was solved at 295 K, at each functional's own 0 K lattice and without spin–orbit coupling, with harmonic phonons and their couplings from density-functional perturbation theory. It leaves out thermal expansion, anharmonicity, defects and all other scattering. The mean free path is ρλ over the resistivity, averaged over three axes.", "by_method": {"r²SCAN": {"Hall_coefficient_1e-10_m3_C": {"field along a": 1.04, "field along c": -3.86, "mean": -0.592}, "resistivity_uohm_cm": {"along a": 12.2, "along c": 8.99, "mean": 10.9}, "mean_free_path_nm": 10.5, "Hall_mobility_cm2_V_s": 5.4, "cell_lengths_A": [3.235, 3.235, 3.181]}, "PBEsol": {"Hall_coefficient_1e-10_m3_C": {"field along a": 0.995, "field along c": -3.57, "mean": -0.527}, "resistivity_uohm_cm": {"along a": 11.2, "along c": 8.17, "mean": 9.95}, "mean_free_path_nm": 11.0, "Hall_mobility_cm2_V_s": 5.3, "cell_lengths_A": [3.207, 3.207, 3.173]}, "RPBE": {"Hall_coefficient_1e-10_m3_C": {"field along a": 1.05, "field along c": -3.66, "mean": -0.521}, "resistivity_uohm_cm": {"along a": 12.8, "along c": 9.41, "mean": 11.4}, "mean_free_path_nm": 9.94, "Hall_mobility_cm2_V_s": 4.6, "cell_lengths_A": [3.257, 3.257, 3.206]}}, "the_resistivity's_lab_check": "This method missed its lab check. At room temperature the main method differed from the measured phonon-limited resistivities of 10 compounds by a factor of 1.6 on average (7 too low). Studies of one compound can differ by 70%. It differed from 16 less certain values, most of which include defects' resistance, by a factor of 1.9 on average (15 too low)."}, "Hall_coefficient_at_295_K_for_assumed_scattering_1e-10_m3_C": {"r²SCAN": {"equal_mean_free_paths": {"field along a": 1.71, "field along c": -2.36, "mean": 0.352}, "equal_relaxation_times": {"field along a": 1.0, "field along c": -3.25, "mean": -0.415}}, "PBEsol": {"equal_mean_free_paths": {"field along a": 1.66, "field along c": -2.18, "mean": 0.379}, "equal_relaxation_times": {"field along a": 0.947, "field along c": -3.08, "mean": -0.395}}, "LAK": {"equal_mean_free_paths": {"field along a": 1.74, "field along c": -2.52, "mean": 0.323}, "equal_relaxation_times": {"field along a": 1.04, "field along c": -3.41, "mean": -0.445}}, "HSE06": {"equal_mean_free_paths": {"field along a": 1.72, "field along c": -2.42, "mean": 0.34}, "equal_relaxation_times": {"field along a": 1.07, "field along c": -3.27, "mean": -0.377}}, "r²SCAN with spin–orbit coupling": {"equal_mean_free_paths": {"field along a": 1.68, "field along c": -2.26, "mean": 0.366}, "equal_relaxation_times": {"field along a": 0.994, "field along c": -3.17, "mean": -0.394}}}, "its_mean_for_equal_paths": {"sign": "All 5 methods with a value have it positive, though they share that assumption.", "range_across_methods_1e-10_m3_C": 0.056, "as_percent_of_their_mean_size": 16.0, "equal_times_give_the_opposite_sign_in": ["r²SCAN", "PBEsol", "LAK", "HSE06", "r²SCAN with spin–orbit coupling"]}, "by_band_in_r²SCAN_for_equal_paths": {"about": "The bands near the Fermi level, upwards in energy, but for those with next to no part. Two that a screw axis sticks together on a face of the zone count as one.", "bands": [{"percent_of_the_conductivity": 96.3, "part_of_the_mean_Hall_coefficient_1e-10_m3_C": 0.872}, {"percent_of_the_conductivity": 3.7, "part_of_the_mean_Hall_coefficient_1e-10_m3_C": -0.52}]}, "magnetoresistance": {"about": "The rise of the resistivity in a field, in % and to no finer than 0.001, for equal paths. It depends only on the field times the path. A mean is over fields and currents along x, y and z. These values have no lab check.", "transverse_mean": {"r²SCAN": {"100 T nm": 0.17, "1000 T nm": 7.8}, "PBEsol": {"100 T nm": 0.17, "1000 T nm": 8.2}, "LAK": {"100 T nm": 0.16, "1000 T nm": 7.5}, "HSE06": {"100 T nm": 0.18, "1000 T nm": 7.6}, "r²SCAN with spin–orbit coupling": {"100 T nm": 0.17, "1000 T nm": 7.9}}, "longitudinal_mean": {"r²SCAN": {"100 T nm": 0.05, "1000 T nm": 3.0}, "PBEsol": {"100 T nm": 0.054, "1000 T nm": 3.2}, "LAK": {"100 T nm": 0.047, "1000 T nm": 2.9}, "HSE06": {"100 T nm": 0.05, "1000 T nm": 3.0}, "r²SCAN with spin–orbit coupling": {"100 T nm": 0.052, "1000 T nm": 3.1}}, "in_r²SCAN_at_100_T_nm": {"field along x": {"current along x": 0.068, "current along y": 0.2, "current along z": 0.15}, "field along y": {"current along x": 0.2, "current along y": 0.069, "current along z": 0.15}, "field along z": {"current along x": 0.15, "current along y": 0.15, "current along z": 0.014}}}, "Fermi_surface": {"r²SCAN": {"rho_lambda_1e-16_ohm_m2": {"along a": 13.0, "along c": 9.16, "mean": 11.4}, "mean_speed_1e5_m_s": 7.05, "ballistic_conductance_1e15_S_m2": {"(0001)": 0.739, "(10-10)": 0.594, "(11-20)": 0.601, "(10-11)": 0.684}}, "PBEsol": {"rho_lambda_1e-16_ohm_m2": {"along a": 12.6, "along c": 8.99, "mean": 11.1}, "mean_speed_1e5_m_s": 6.72, "ballistic_conductance_1e15_S_m2": {"(0001)": 0.754, "(10-10)": 0.612, "(11-20)": 0.62, "(10-11)": 0.701}}, "LAK": {"rho_lambda_1e-16_ohm_m2": {"along a": 13.3, "along c": 9.3, "mean": 11.6}, "mean_speed_1e5_m_s": 7.13, "ballistic_conductance_1e15_S_m2": {"(0001)": 0.726, "(10-10)": 0.579, "(11-20)": 0.584, "(10-11)": 0.67}}, "HSE06": {"rho_lambda_1e-16_ohm_m2": {"along a": 13.3, "along c": 9.7, "mean": 11.8}, "mean_speed_1e5_m_s": 8.21, "ballistic_conductance_1e15_S_m2": {"(0001)": 0.703, "(10-10)": 0.58, "(11-20)": 0.583, "(10-11)": 0.656}}, "r²SCAN with spin–orbit coupling": {"rho_lambda_1e-16_ohm_m2": {"along a": 13.0, "along c": 9.16, "mean": 11.4}, "mean_speed_1e5_m_s": 7.04, "ballistic_conductance_1e15_S_m2": {"(0001)": 0.738, "(10-10)": 0.594, "(11-20)": 0.601, "(10-11)": 0.684}}}, "at_0_K": {"Hall_coefficient_1e-10_m3_C": {"r²SCAN": {"equal_mean_free_paths": {"field along a": 1.72, "field along c": -2.38, "mean": 0.352}, "equal_relaxation_times": {"field along a": 1.01, "field along c": -3.25, "mean": -0.412}}}, "largest_change_of_a_component_with_finer_meshes_and_sheets_in_r²SCAN": {"equal_mean_free_paths": {"1e-10_m3_C": 0.001, "percent_of_the_largest_component": 0.1}, "equal_relaxation_times": {"1e-10_m3_C": 0.003, "percent_of_the_largest_component": 0.1}}}, "copper_calculated_likewise": {"Hall_coefficient_at_295_K_1e-10_m3_C": {"with_the_phonons'_scattering": {"r²SCAN": -0.399, "PBEsol": -0.389, "RPBE": -0.477}, "equal_mean_free_paths": {"r²SCAN": -0.357, "PBEsol": -0.358, "LAK": -0.35, "HSE06": -0.375}, "equal_relaxation_times": {"r²SCAN": -0.452, "PBEsol": -0.453, "LAK": -0.444, "HSE06": -0.472}}, "transverse_magnetoresistance_at_100_T_nm_percent": {"r²SCAN": 0.027, "PBEsol": 0.027, "LAK": 0.027, "HSE06": 0.028}}, "structure_in_r²SCAN": {"conventional_cell": {"lengths_A": [3.2352, 3.2352, 3.1813], "angles_deg": [90.0, 90.0, 120.0]}, "primitive_vectors_A": [[3.2352, 0.0, 0.0], [-1.6176, 2.8018, 0.0], [0.0, 0.0, 3.1813]], "fractional_sites": [["Mo", 0.0, 0.0, 0.0], ["P", 0.3333, 0.6667, 0.5]]}, "notes_on_the_results": {"doubts": ["The mean Hall coefficient's sign depends on the scattering: r²SCAN's for equal paths is the opposite of that for equal times and the phonons' own scattering in r²SCAN, PBEsol and RPBE, and so may be wrong."]}, "run_times": ["r²SCAN relaxation of the crystal, with a search for lower electronic states, in our DFT code (2 atoms): 79 s on 16 vCPUs (Intel Xeon).", "r²SCAN Fermi sheets at 295 K, with their orbits in a magnetic field, in our DFT code (2 atoms): 15 s on 16 vCPUs (Intel Xeon).", "r²SCAN Fermi sheets at 0 K, with their orbits in a magnetic field, in our DFT code, 2 runs (2 atoms): 7 to 14 s each on 16 vCPUs (Intel Xeon).", "PBEsol Fermi sheets at 295 K, with their orbits in a magnetic field, in our DFT code (2 atoms): 14 s on 16 vCPUs (Intel Xeon).", "LAK Fermi sheets at 295 K, with their orbits in a magnetic field, in our DFT code (2 atoms): 40 s on 16 vCPUs (Intel Xeon).", "HSE06 Fermi sheets at 295 K, with their orbits in a magnetic field, in our DFT code (2 atoms): 18 s on 16 vCPUs (Intel Xeon).", "r²SCAN with spin–orbit coupling Fermi sheets at 295 K, with their orbits in a magnetic field, in our DFT code (2 atoms): 19 s on 16 vCPUs (AMD EPYC).", "r²SCAN phonons and their Hall coefficient, in our DFT code (2 atoms): 227 s on 32 vCPUs (Intel Xeon).", "PBEsol relaxation of the crystal, with a search for lower electronic states, in our DFT code (2 atoms): 14 s on 32 vCPUs (AMD EPYC).", "PBEsol phonons and their Hall coefficient, in our DFT code (2 atoms): 344 s on 32 vCPUs (Intel Xeon).", "RPBE relaxation of the crystal, with a search for lower electronic states, in our DFT code (2 atoms): 25 s on 32 vCPUs (Intel Xeon).", "RPBE phonons and their Hall coefficient, in our DFT code (2 atoms): 439 s on 32 vCPUs (Intel Xeon)."]}